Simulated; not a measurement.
{"material": "amorphous SiO₂/largely crystalline HfO₂ with an oxide layer of 75% V and 25% Sn", "family": "dipole layers between amorphous silica and largely crystalline hafnia", "design": {"dopant": "Sn", "codopant": "V", "share": 75}, "added_cations_1e14_per_cm2": {"Sn": 1.81, "V": 5.44}, "method": "Learned potentials made this structure. NEP89 quenched the two films, and PET-MAD relaxed them, and then, with every mass set to 25 u, melted the middle of the stack at 5000 K, held it at 3200 K for 4.5 ps, cooled it to 1400 K in 9 ps and then to 100 K, and relaxed it. r²SCAN at 500 eV (PAW, Γ point, dipole correction) then relaxed it for up to 12 steps, towards 0.12 eV/Å. Atoms tagged 0 stayed where the potentials put them, and those tagged 2 moved as one body. The undoped stacks' and crystalline oxides' values were calculated beforehand in the DFT code, with the same PAW files. A threshold shift is the vacuum step of a blank, which is the same stack with a layer of HfO₂, less this stack's.", "check_against_measurements": "This method missed its check: for six elements, differences between mean shifts were 0.32 V off, where 0.25 was allowed and predicting no change gives 0.44. That supports a large change's direction, and not its size. The other quantities are unchecked. No measured shift was compared for Sn. No measured shift was compared for V.", "limits": "There is no silicon channel, gate metal or fixed charge, and the layer was put at the interface by hand. The potentials have no explicit long-range electrostatics. PET-MAD's energies favour large dipoles more than r²SCAN's do, so it probably exaggerates differences between layers. The slab's free faces can set its gap. The melt's height is fixed by an assumed volume for each oxide, which the added thickness mostly repeats.", "note": "This is one small glass. Its step scatters from glass to glass by 0.6 to 1.2 V, depending on the layer, so only the mean of many is a prediction. A state's shares are as the DFT code divides it among the atoms, and another division would give other shares.", "zero_of_the_shifts": "The blank only adds HfO₂ to HfO₂, which should shift nothing, yet its vacuum step lies 0.26 ± 0.05 V from that of the stack with no layer, for an unknown cause. So the zero of these shifts is unsure by about that much, and those from the blank were mostly more negative than the measured ones. This layer's mean shift is negative from the blank and positive from the stack with no layer, so the calculation doesn't show which way it moves a threshold.", "threshold_shift_of_all_cells_V": {"mean": -0.144, "standard_error": 0.078, "cells": 119, "mean_from_the_stack_with_no_layer": 0.134}, "r2SCAN": {"vacuum_step_hafnia_less_silica_eV": -0.171, "slab_gap_eV": 1.889, "highest_filled_state_shares": {"O": 0.95, "Si": 0.0, "Hf": 0.05, "V": 0.0, "Sn": 0.0}, "lowest_empty_state_shares": {"O": 0.29, "Si": 0.0, "Hf": 0.01, "V": 0.68, "Sn": 0.02}, "threshold_shift_V": -1.654, "largest_force_left_eV_per_angstrom": 0.069, "dopants": {"Sn": {"effective_coordination_number": 4.39, "oxygen_bond_angstrom": 1.974, "share_of_its_oxygens_on_Si": 0.44, "share_of_its_oxygens_on_Hf": 0.22}, "V": {"effective_coordination_number": 3.79, "oxygen_bond_angstrom": 1.72, "share_of_its_oxygens_on_Si": 0.25, "share_of_its_oxygens_on_Hf": 0.5}}, "Si_O_Si_bridges": 43, "oxygens_on_one_Si": 10, "O_O_bonds": 0}, "structure_from_the_learned_potentials": {"cell_angstrom": [10.5, 10.5, 30.0], "elements": "O Si O O O O O O Si Si O O O Si O O O Si O O Si O O O Si Si O Si Si Si Si O O O O O O Si Si O Si O Si O O O O O Si Si O O O Si O O O Si O O Si O Si O O Si Si O O O O O Hf O O O Hf O O O O O O O O O Hf O Hf O O O O O O O Hf O O O O O Hf O Hf O O O Hf O Hf Hf Hf O O O Hf O Hf Hf O O O Hf Hf O Hf O Hf O O Hf O O O Hf O Hf Hf Hf O Hf O O V O O O Sn O O O V O O V O O Sn O V O O O O O O V V O O", "tags": "110000110001111101010001101100011000100010010101110001001001010101101000212111222211222212122122111221111212222212121111211221222122111112122111111111111111111111111111111", "positions_angstrom": [[9.58, 3.378, 12.206], [0.774, 1.121, 9.418], [7.84, 9.416, 5.795], [8.157, 5.403, 7.584], [1.144, 0.239, 6.042], [3.814, 4.537, 5.782], [7.367, 8.755, 10.228], [6.941, 0.803, 9.737], [5.002, 1.686, 6.317], [2.759, 5.348, 6.745], [5.724, 2.92, 5.571], [5.004, 0.818, 12.272], [4.909, 9.616, 10.318], [4.552, 9.851, 11.889], [7.145, 4.421, 11.962], [6.767, 6.819, 11.681], [7.448, 3.324, 9.092], [8.094, 3.428, 12.802], [1.737, 1.59, 8.164], [3.02, 9.685, 12.26], [8.158, 5.497, 5.956], [0.932, 2.723, 5.844], [3.029, 6.828, 6.163], [8.516, 5.315, 9.975], [10.406, 7.834, 13.38], [9.995, 9.21, 8.847], [9.801, 8.788, 10.392], [0.561, 3.485, 11.538], [6.322, 9.556, 6.361], [4.019, 7.942, 6.779], [8.679, 4.283, 8.634], [5.638, 5.521, 9.951], [8.296, 3.819, 14.374], [1.177, 5.092, 6.644], [6.14, 9.698, 7.979], [0.122, 8.522, 5.799], [3.584, 0.345, 16.75], [4.744, 5.787, 8.641], [5.435, 4.437, 6.026], [9.903, 0.354, 8.897], [7.077, 5.504, 10.769], [5.652, 0.36, 5.7], [0.051, 3.935, 6.421], [4.644, 3.327, 12.892], [9.838, 3.474, 7.816], [5.404, 2.683, 10.487], [8.956, 8.503, 7.835], [1.471, 0.073, 10.446], [1.65, 9.349, 11.486], [6.29, 2.192, 9.211], [4.578, 7.365, 8.215], [5.369, 8.294, 5.947], [9.338, 4.465, 5.468], [8.503, 8.753, 11.417], [8.583, 6.984, 5.556], [2.973, 9.179, 6.688], [0.486, 2.412, 10.334], [1.333, 9.26, 6.645], [5.412, 1.902, 7.862], [0.945, 4.883, 10.782], [9.041, 8.372, 6.213], [5.865, 0.295, 14.752], [1.845, 1.586, 6.544], [9.048, 7.619, 12.474], [5.596, 4.886, 7.588], [5.574, 2.287, 12.063], [6.34, 9.804, 9.563], [3.397, 1.702, 6.134], [0.596, 9.176, 12.725], [3.217, 5.222, 8.327], [0.969, 8.95, 8.202], [6.674, 5.241, 5.327], [6.466, 7.76, 24.247], [9.07, 9.511, 20.91], [10.422, 6.021, 24.62], [1.067, 9.435, 21.056], [4.424, 3.998, 16.808], [8.896, 0.813, 18.906], [2.364, 9.517, 24.667], [5.168, 9.509, 24.616], [2.682, 4.262, 22.843], [10.463, 4.273, 22.657], [1.459, 7.299, 20.022], [3.478, 0.482, 19.271], [2.364, 6.011, 24.661], [7.938, 0.763, 22.856], [6.464, 0.76, 24.243], [7.61, 9.514, 24.673], [8.008, 2.843, 19.313], [10.469, 0.764, 22.66], [9.65, 7.856, 19.164], [10.414, 2.524, 24.611], [2.688, 0.762, 22.852], [2.003, 4.76, 20.057], [5.219, 7.754, 22.658], [7.941, 7.767, 22.862], [2.577, 9.15, 19.605], [1.043, 10.283, 18.738], [6.267, 9.706, 20.127], [5.212, 4.259, 22.65], [2.358, 2.516, 24.662], [7.177, 7.366, 20.171], [5.007, 0.817, 20.517], [7.086, 4.588, 19.442], [10.445, 0.569, 20.407], [10.471, 7.778, 22.667], [1.02, 2.198, 19.751], [7.935, 4.268, 22.85], [3.802, 6.011, 23.133], [7.605, 2.513, 24.662], [9.053, 6.017, 23.146], [1.214, 4.266, 24.24], [2.125, 1.398, 17.977], [5.217, 0.756, 22.655], [3.944, 9.397, 21.117], [5.167, 6.005, 24.612], [5.241, 7.786, 20.489], [7.535, 7.474, 17.789], [8.353, 6.057, 19.189], [3.885, 4.377, 19.99], [5.163, 2.512, 24.609], [6.345, 1.943, 19.676], [9.01, 9.483, 17.164], [1.22, 7.767, 24.25], [1.215, 0.766, 24.245], [4.238, 6.063, 21.026], [3.804, 9.512, 23.139], [7.61, 6.01, 24.671], [9.048, 2.517, 23.137], [3.157, 3.104, 18.051], [10.42, 9.525, 24.631], [3.799, 2.513, 23.132], [3.991, 2.577, 21.003], [7.107, 2.129, 12.692], [10.12, 7.982, 14.952], [7.906, 9.204, 19.096], [0.601, 1.525, 16.66], [6.46, 4.261, 24.238], [0.311, 4.014, 20.511], [9.057, 9.517, 23.151], [2.689, 7.765, 22.855], [9.307, 0.924, 16.839], [5.704, 6.425, 14.188], [9.613, 4.353, 19.001], [7.38, 10.207, 14.114], [8.847, 5.662, 16.479], [1.881, 7.942, 10.693], [6.313, 10.289, 17.456], [1.968, 6.272, 11.674], [3.3, 4.334, 15.138], [0.898, 6.557, 13.262], [7.992, 9.958, 12.419], [5.361, 7.0, 12.761], [3.869, 6.27, 12.158], [8.3, 2.816, 17.117], [0.057, 7.833, 20.675], [9.599, 6.104, 20.977], [5.325, 8.772, 12.843], [8.62, 7.782, 16.178], [8.528, 0.635, 14.939], [7.984, 4.234, 16.04], [5.464, 2.262, 16.697], [9.224, 2.479, 20.972], [4.647, 5.148, 18.322], [7.436, 8.678, 14.797], [4.025, 8.001, 18.959], [1.695, 3.358, 12.699], [5.245, 0.586, 16.457], [3.123, 3.214, 13.819], [6.41, 4.624, 16.161], [3.091, 1.783, 14.463]]}, "structure_after_r2SCAN": {"cell_angstrom": [10.5, 10.5, 30.0], "elements": "O Si O O O O O O Si Si O O O Si O O O Si O O Si O O O Si Si O Si Si Si Si O O O O O O Si Si O Si O Si O O O O O Si Si O O O Si O O O Si O O Si O Si O O Si Si O O O O O Hf O O O Hf O O O O O O O O O Hf O Hf O O O O O O O Hf O O O O O Hf O Hf O O O Hf O Hf Hf Hf O O O Hf O Hf Hf O O O Hf Hf O Hf O Hf O O Hf O O O Hf O Hf Hf Hf O Hf O O V O O O Sn O O O V O O V O O Sn O V O O O O O O V V O O", "tags": "110000110001111101010001101100011000100010010101110001001001010101101000212111222211222212122122111221111212222212121111211221222122111112122111111111111111111111111111111", "positions_angstrom": [[9.628, 3.41, 12.142], [0.789, 1.102, 9.415], [7.84, 9.416, 5.795], [8.157, 5.403, 7.584], [1.144, 0.239, 6.042], [3.814, 4.537, 5.782], [7.392, 8.723, 10.199], [6.982, 0.789, 9.713], [5.002, 1.686, 6.317], [2.759, 5.348, 6.745], [5.724, 2.92, 5.571], [5.077, 0.772, 12.28], [4.947, 9.602, 10.316], [4.58, 9.824, 11.886], [7.154, 4.4, 11.923], [6.786, 6.807, 11.687], [7.448, 3.324, 9.092], [8.14, 3.426, 12.744], [1.737, 1.59, 8.164], [3.041, 9.696, 12.221], [8.158, 5.497, 5.956], [0.932, 2.723, 5.844], [3.029, 6.828, 6.163], [8.524, 5.318, 9.962], [10.461, 7.816, 13.328], [9.995, 9.21, 8.847], [9.817, 8.761, 10.378], [0.571, 3.58, 11.418], [6.322, 9.556, 6.361], [4.019, 7.942, 6.779], [8.679, 4.283, 8.634], [5.65, 5.518, 9.939], [8.336, 3.825, 14.302], [1.177, 5.092, 6.644], [6.14, 9.698, 7.979], [0.122, 8.522, 5.799], [3.71, 0.502, 16.619], [4.744, 5.787, 8.641], [5.435, 4.437, 6.026], [9.903, 0.354, 8.897], [7.086, 5.505, 10.757], [5.652, 0.36, 5.7], [0.051, 3.935, 6.421], [4.716, 3.277, 12.904], [9.838, 3.474, 7.816], [5.417, 2.64, 10.483], [8.956, 8.503, 7.835], [1.498, 0.033, 10.397], [1.693, 9.31, 11.439], [6.304, 2.172, 9.206], [4.578, 7.365, 8.215], [5.369, 8.294, 5.947], [9.338, 4.465, 5.468], [8.518, 8.72, 11.404], [8.583, 6.984, 5.556], [2.973, 9.179, 6.688], [0.546, 2.398, 10.33], [1.333, 9.26, 6.645], [5.412, 1.902, 7.862], [0.822, 4.963, 10.582], [9.041, 8.372, 6.213], [5.968, 0.336, 14.699], [1.845, 1.586, 6.544], [9.08, 7.594, 12.456], [5.596, 4.886, 7.588], [5.633, 2.244, 12.056], [6.372, 9.79, 9.56], [3.397, 1.702, 6.134], [0.629, 9.156, 12.663], [3.217, 5.222, 8.327], [0.969, 8.95, 8.202], [6.674, 5.241, 5.327], [6.485, 7.848, 24.15], [9.112, 9.591, 20.797], [10.441, 6.11, 24.523], [1.098, 9.542, 20.961], [4.551, 4.094, 16.751], [8.95, 0.894, 18.809], [2.383, 9.606, 24.57], [5.188, 9.597, 24.52], [2.701, 4.35, 22.746], [10.482, 4.361, 22.56], [1.468, 7.403, 19.943], [3.526, 0.552, 19.148], [2.383, 6.1, 24.564], [7.957, 0.851, 22.759], [6.483, 0.849, 24.146], [7.629, 9.602, 24.576], [8.05, 2.911, 19.214], [10.488, 0.852, 22.563], [9.669, 7.924, 19.075], [10.433, 2.613, 24.514], [2.707, 0.851, 22.755], [2.029, 4.847, 19.934], [5.238, 7.842, 22.562], [7.96, 7.855, 22.766], [2.598, 9.241, 19.5], [1.072, 10.393, 18.622], [6.288, 9.785, 20.053], [5.231, 4.347, 22.554], [2.377, 2.605, 24.565], [7.177, 7.459, 20.063], [5.034, 0.905, 20.43], [7.117, 4.645, 19.364], [10.473, 0.671, 20.324], [10.49, 7.867, 22.57], [1.072, 2.296, 19.654], [7.954, 4.357, 22.753], [3.821, 6.1, 23.037], [7.624, 2.602, 24.565], [9.072, 6.105, 23.05], [1.234, 4.354, 24.143], [2.174, 1.539, 17.948], [5.236, 0.844, 22.559], [3.946, 9.484, 21.015], [5.186, 6.093, 24.515], [5.242, 7.874, 20.404], [7.596, 7.502, 17.68], [8.371, 6.128, 19.141], [3.918, 4.464, 19.89], [5.182, 2.6, 24.512], [6.398, 2.003, 19.59], [9.108, 9.529, 17.084], [1.239, 7.855, 24.153], [1.234, 0.854, 24.148], [4.244, 6.156, 20.921], [3.823, 9.601, 23.042], [7.629, 6.098, 24.574], [9.067, 2.606, 23.04], [3.328, 3.167, 18.012], [10.439, 9.613, 24.534], [3.818, 2.601, 23.036], [4.013, 2.656, 20.897], [7.188, 2.105, 12.625], [10.229, 8.001, 14.898], [7.899, 9.276, 18.995], [0.699, 1.658, 16.576], [6.479, 4.35, 24.142], [0.339, 4.133, 20.43], [9.076, 9.606, 23.054], [2.708, 7.853, 22.758], [9.441, 0.972, 16.784], [5.631, 6.37, 14.16], [9.645, 4.444, 18.914], [7.476, 10.225, 14.092], [9.001, 5.69, 16.328], [1.936, 7.902, 10.66], [6.43, 10.353, 17.413], [1.968, 6.19, 11.59], [3.328, 4.254, 15.113], [0.927, 6.527, 13.183], [8.011, 9.94, 12.376], [5.336, 6.954, 12.728], [3.874, 6.209, 12.078], [8.41, 2.87, 17.02], [0.07, 7.956, 20.594], [9.62, 6.184, 20.888], [5.297, 8.712, 12.842], [8.743, 7.819, 16.13], [8.659, 0.635, 14.874], [8.097, 4.285, 15.969], [5.618, 2.358, 16.619], [9.272, 2.561, 20.866], [4.706, 5.276, 18.233], [7.52, 8.688, 14.757], [4.048, 8.109, 18.853], [1.806, 3.703, 12.5], [5.37, 0.684, 16.405], [3.127, 3.265, 13.712], [6.54, 4.734, 16.139], [2.849, 1.791, 14.174]]}, "run_times": ["melt and quench of 2 cells with the learned potential PET-MAD, 64 runs (171 atoms): 2,137 to 6,844 s each on 4 vCPUs (AMD EPYC, Intel Xeon).", "r²SCAN relaxation, 128 runs (171 atoms): 112 to 1,856 s each on 16 vCPUs (AMD EPYC, Intel Xeon).", "HSE06 single point, 4 runs (171 atoms): 634 to 1,281 s each on 16 vCPUs (AMD EPYC, Intel Xeon)."]}